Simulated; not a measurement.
{"fragment": "CH2CHI", "formula": "C2H3I", "face": "Ru(0001)", "about": "Part of a network of reactions for the thermal atomic layer deposition of Ru on itself. The slab was cut from the crystal at rev-vdW-DF2's lattice (a = 2.711, c = 4.276 Å), and is 6.4 Å thick, with its lowest 50% of atoms held. In rev-vdW-DF2's tests of this slab with Cl, CO and an adatom, a finer k-mesh than the energies' moved an energy of adsorption by up to 0.01 eV (0.5%), a wider cell (where the site was the same) by 0.01 eV (0.6%), and more held layers by 0.07 eV (3.3%), where the percentages are of those energies' mean size.", "method": "Plane-wave PAW DFT. rev-vdW-DF2 made the structures and vibrations, from starts that learned potentials proposed, and r²SCAN+rVV10, optB88-vdW and RPBE are single points on those structures. optB88-vdW is close kin to rev-vdW-DF2, so their agreement shows little, and RPBE has no dispersion, so it binds large fragments too weakly. A star marks what is adsorbed. Each fragment is alone in its cell on a clean face, where a film that grows is crowded and rough. Energies are electronic, with no zero-point energy unless they say so. The slab is Ru64, with its lowest 32 atoms held, in a cell of 1.02 nm² by 25 Å, with a dipole correction. Its k-mesh is 2×2 shifted for structures and 3×3 shifted for energies, which are extrapolated from a Gaussian smearing of 0.2 eV. Each energy had a search for lower electronic states. rev-vdW-DF2's also tested for a magnet, and the other methods have spin only where it found one. Free molecules and solids were relaxed in rev-vdW-DF2 too, in cells and meshes of their own, and each method has one cutoff for them and the slab. Atoms count as bonded within 1.22 times the sum of their covalent radii plus 0.1 Å, and hollows of different stacking aren't told apart. Wavenumbers are with the slab held still, so by the reduced mass the stretch of a bond to one of its atoms is too low, by up to about half where that atom is much the lighter.", "search": "The learned potential PET-MAD relaxed 112 starts, which were made by docking it at random sites. It then tried 64 changes to the lowest. Another learned potential relaxed 144 more starts. DFT relaxed 5 of the proposed structures.", "known_errors": ["Against 9 binding energies of H, O and small molecules on Ru, Rh and Ir, derived from measurements, the mean absolute error was 0.33 eV (29% of the mean size) in rev-vdW-DF2, 0.49 (43%) in r²SCAN+rVV10, 0.33 (29%) in optB88-vdW and 0.29 (25%) in RPBE. In rev-vdW-DF2, all of them were too strong. RPBE's error is mostly that of NH₃ and two alkanes, which it binds too weakly or not at all. In rev-vdW-DF2, 7 differences between them of over 0.2 eV (0.61 on average) were 25% off, and 100% had the right sign. So rev-vdW-DF2 missed our pass mark (0.2 eV and 25%, with differences under 50% off and 85% right in sign). Trends between faces are barely tested. No measured case had a halogen, a precursor or a large ligand, or was on Mo or a compound.", "A random 75 early fragments were searched again, about three times as hard and from another seed. In rev-vdW-DF2 that found a state over 0.1 eV lower (3% of a mean formation energy) in 6 of them, by at most 0.8 eV. The larger ones among them had had about 50 to 65 starts on PET-MAD, where later ones have 112."], "first_starts_that_became_something_else_on_PET-MAD": {"CH2CH* + I*": 109}, "outcome": "No minimum was found in which it stays whole. In rev-vdW-DF2 the lowest of its starts relaxed to CH2CH* + I*.", "run_times": ["a search for a fragment's poses with the learned potential PET-MAD (70 atoms): 423 s on 16 vCPUs (AMD EPYC).", "relaxations with a learned potential, and not DFT (70 atoms): 25 s on one shared H100.", "rev-vdW-DF2 relaxation of a slab, 6 runs (64 to 70 atoms): 29 to 535 s each on 16 vCPUs (AMD EPYC).", "rev-vdW-DF2 single point on a slab, with a search for lower electronic states, 2 runs (64 atoms): 18 to 319 s each on 16 vCPUs (AMD EPYC).", "r²SCAN+rVV10 single point on a slab, with a search for lower electronic states (64 atoms): 115 s on 16 vCPUs (AMD EPYC).", "optB88-vdW single point on a slab, with a search for lower electronic states (64 atoms): 35 s on 16 vCPUs (AMD EPYC).", "RPBE single point on a slab, with a search for lower electronic states (64 atoms): 31 s on 16 vCPUs (AMD EPYC)."]}